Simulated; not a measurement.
{"formula": "Be2SeS", "space_group": "I-42d", "property": "point defect", "of": {"defect": "F on Se's site"}, "method": {"name": "r²SCAN supercell at one k-point, searched from several starting structures in PBEsol, corrected for its size, and set against HSE06's band edges", "program": "VASP 6.6.1, with our DFT code for the band edges and the permittivity, and pydefect 0.10.1 for the correction"}, "notes": ["The remaining notes are on the crystal's structure and ground state.", "The gap in r²SCAN is typically 20 to 30% too narrow, by our tests."], "caution": "Some of these results are doubtful; see the notes after them.", "structure": {"cell": {"a": 5.015, "c": 10.022}, "sites": [["Be", "8d", 0.268, 0.25, 0.125], ["Se", "4a", 0, 0, 0], ["S", "4b", 0, 0, 0.5]], "relaxed_in": "r²SCAN", "starting_structure": "a calculated one from the Alexandria database"}, "values": {"host_band_gap_eV": 3.7, "stable_charges": null, "transition_levels": [{"charges": "+1/0", "above_valence_band_eV": null, "below_conduction_band_eV": null}, {"charges": "0/-1", "above_valence_band_eV": null, "below_conduction_band_eV": null}], "formation_energy_with_fermi_level_at_valence_band_top_eV": {"+1": -0.11, "0": null, "-1": 6.21}, "formation_energy_with_fermi_level_in_mid_gap_eV": 1.74, "growth_for_these_energies": {"favours_the_defect": "most", "chemical_potentials_from_elements_at_0_K_eV": {"F": -5.25, "Se": -1.88}, "in_equilibrium_with": ["the phases into which the crystal would decompose, in its place", "elemental Be", "solid BeSe from the Materials Project", "solid BeF₂ from the Materials Project"]}, "unpaired_electrons": {"+1": 0, "0": 1, "-1": 0}}, "ground_state": {"method": "r²SCAN", "program": "our DFT code", "energy_above_hull_meV_per_atom": 10, "magnetic_order": "none"}, "notes_on_the_results": {"notes": ["Charges from +1 to −1 were calculated, in a supercell of 64 atoms whose images lie 10.0 Å apart. There, at one mean-value k-point, away from Γ, VASP relaxed 13 defect structures with PBEsol, and then, with r²SCAN, the best at each charge that the defect held. A relaxation stops, often at its first step in the second functional, once it is predicted to gain under 4 meV more in the first or 8 meV in the second, and that gain is counted. One that runs out of steps may have up to 50 meV left. The size correction (after Kumagai and Oba) uses a static permittivity of 7.3.", "Aligned by the mean electrostatic potential, HSE06's valence-band top lies 0.38 eV below r²SCAN's, and its conduction-band bottom 0.04 eV above r²SCAN's, whose gap is 3.27 eV with the supercell's settings. Unless it is said below, a deep level stays put while those edges move, so its depth changes by that edge's shift.", "The charges' crossing (+1/−1) lies 3.16 eV above the valence-band top.", "At a charge of +1, it has 2 Be at 1.65 Å, where Se had 4 Be at 2.22 Å (of which 2 Be are now 3.19 Å away), and lies 0.7 Å off the site. At a charge of −1, it has 2 Be at 1.59 Å, where Se had 4 Be at 2.22 Å (of which 2 Be are now 2.87 Å away), and lies 1.1 Å off the site, and one Be atom has moved 0.8 Å off its site. At a charge of 0 the defect has the localised electron. It is shared by two Be, which close from 4.39 to 3.77 Å and hold 25% of its orbital each.", "These energies put the crystal 10 meV per atom above its competing phases of other formulas, which is within the functional's error, so it is taken as level with them, which narrows the chemical potentials' range or fixes them.", "The following capture's numbers are only for information, and aren't settled, since the energy of one of its two charges isn't. At a charge of 0 the defect can capture a hole from the valence-band top, which frees 2.89 eV. The atoms then move, by 1.9 amu^½ Å in mass-weighted distance, and give 0.58 eV to phonons, so the emission peaks at 2.30 eV. Of that relaxation, 0.11 eV is the correction for the cell's size, mostly for the ions' polarisation beyond it. The motion and its forces are only those within the cell. By the forces that set off that motion, the phonons' mean energy is 50 meV, and so the Huang–Rhys factor is 12. That makes the band 0.40 eV wide at half its height in the cold, and 0.47 eV at 300 K. The two states' parabolas cross 2.3 eV up, which is the classical barrier to capture without light. Any error in HSE06's gap passes into these energies.", "At a charge of 0 the electron is loosely trapped. In our tests such ones came out up to 1.1 eV deeper than in HSE06, so that charge's energy and levels aren't settled.", "These numbers aren't settled, and are only for information. The charges that came out stable are +1, 0 and −1. With the Fermi level at the valence-band top, the formation energy came out at 2.77 eV at a charge of 0. A localised carrier's energy is from an orbital of the distorted cell without it, and moves with its band edge from r²SCAN to HSE06. Counted from the valence-band top, the runs put the level (+1/0) at 2.89 eV and the level (0/−1) at 3.43 eV.", "F₂ is taken as no richer than at 1000 K and 1 bar, and all else is at 0 K. With the Fermi level less than 0.11 eV above the valence-band top its energy is below zero, so it would form until it had pushed the Fermi level back.", "Only the nearest neighbours are listed, so longer bonds may be left out. HSE06 often makes so wide a gap too narrow, by a few tenths of an eV or, in the widest, by over 2 eV, so levels may lie further from one edge or both than is given, and one just inside the true gap may be missed. The edges' error also passes into the formation energies of charged states, and of those with a shallow or localised carrier."], "on_the_method": {"known_error": "Twenty donors' levels were 0.15 eV from measured ones on average, but the seven deeper than 0.1 eV were 0.4 off and the worst 1.4; formation energies were 0.5 eV off for Schottky and Frenkel pairs, nearly all in halides, and a like calculation of neutral oxygen vacancies was 0.8 eV off."}}, "run_times": {"this_property": ["Our DFT code, r²SCAN single point (8 atoms, 75 k-points): 5 s on 4 vCPUs (Intel Xeon).", "Our DFT code, HSE06 single point with band energies (8 atoms, 75 k-points, bands at 1 k-point): 10 s on 16 vCPUs (AMD EPYC).", "Our DFT code, r²SCAN single point with band energies (8 atoms, 147 k-points, bands at 4 k-points): 6 s on 4 vCPUs (Intel Xeon).", "Our DFT code, r²SCAN DFPT Γ-point phonons, permittivity and Born charges with their ground state (8 atoms, 75 k-points, further k-points of its own for the field's response): 25 s on 4 vCPUs (AMD EPYC).", "pydefect, finite-size charge corrections, 14 runs: 2 to 3 s each on 4 vCPUs, summing to 32 s.", "Its runs, timed or not, include those on the perfect crystal, and any on an element, but not those behind its hull of competing phases."]}}